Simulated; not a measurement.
{"formula": "C8H18N2O9", "space_group": "P2/c", "property": "band gap", "method": {"name": "HSE06, without phonons or spin–orbit coupling, but for the values that name the coupling", "program": "dft", "known_error": "In our tests on crystals of molecules or rare-gas atoms, HSE06's gap was 2 to 4.6 eV narrower than our G₀W₀'s and 3.8 narrower than one measured band gap, though 0.3 above one edge of absorption."}, "notes": ["HSE06's band edges were sought on its k-mesh, at points where the ground state's bands lie at or near their edges, and where its own levels pointed to a narrower gap. So a place that symmetry doesn't fix is usually taken from those bands, and is only rough.", "Coordinates of k are in the reciprocal axes of the conventional cell."], "values": {"band_gap_eV": 6.72, "gap_type": "direct", "valence_top_at": "near k = (0, 0.11, 0)", "conduction_bottom_at": "near k = (0, 0.11, 0)", "least_direct_gap_eV": 6.72, "band_gap_with_spin_orbit_eV": 6.72}, "structure": {"cell": {"a": 7.764, "b": 8.768, "c": 10.286, "beta": 121.2}, "sites": [["C", "4g", 0.2038, 0.0479, 0.1818], ["C", "4g", 0.2413, 0.2033, 0.1371], ["C", "4g", 0.2564, 0.0916, 0.6204], ["C", "4g", 0.4666, 0.4583, 0.5477], ["H", "4g", 0.0732, 0.292, 0.718], ["H", "4g", 0.0464, 0.0414, 0.1509], ["H", "4g", 0.1608, 0.485, 0.906], ["H", "4g", 0.2088, 0.3553, 0.5176], ["H", "4g", 0.2243, 0.3545, 0.3606], ["H", "4g", 0.2907, 0.0419, 0.3061], ["H", "4g", 0.3587, 0.0916, 0.0457], ["H", "4g", 0.4496, 0.3526, 0.906], ["H", "4g", 0.5143, 0.4696, 0.3597], ["O", "2e", 0, 0.6416, 0.25], ["O", "4g", 0.1878, 0.3207, 0.1707], ["O", "4g", 0.2029, 0.2193, 0.6413], ["O", "4g", 0.3365, 0.2063, 0.0628], ["O", "4g", 0.3493, 0.072, 0.5502], ["N", "4g", 0.2505, 0.419, 0.453]], "relaxed_in": "r²SCAN+rVV10", "starting_structure": "a measured one from the Crystallography Open Database"}, "ground_state": {"method": "r²SCAN+rVV10", "program": "dft", "energy_above_hull_meV_per_atom": 99, "band_gap_eV": 5.36, "magnetic_order": "none"}, "notes_on_the_results": {"notes": ["Spin–orbit coupling doesn't change the gap in r²SCAN on this structure, and so is taken not to change HSE06's.", "The remaining notes are on the crystal's structure and ground state.", "Its volume ends 7% smaller than in the measured structure from which it began. The calculation leaves out thermal and zero-point expansion."]}, "run_times": {"this_property": ["HSE06 single point with band energies (74 atoms, 12 k-points, bands at 9 k-points): 57 s on 16 vCPUs (Intel Xeon).", "r²SCAN single point, 2 runs (74 atoms): 8 s (16 k-points) and 18 s (72 k-points) on 16 vCPUs (Intel Xeon).", "r²SCAN single point with band energies, 3 runs (74 atoms, 16 k-points): from 13 s (bands at 9 k-points) to 25 s (bands at 69 k-points) on 16 vCPUs (Intel Xeon), summing to 57 s.", "r²SCAN+SOC single point with band energies (74 atoms, 16 k-points, with a search for the band edges over many further k-points): 79 s on 16 vCPUs (Intel Xeon).", "Together these used 58 vCPU-minutes.", "Of these, the runs added for a study of the band edges with spin–orbit coupling (methods run: r²SCAN, r²SCAN+SOC) used 43 vCPU-minutes.", "A calculation may also rest on runs that weren't added for it."]}}